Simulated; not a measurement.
{"formula": "SrPd2Au4", "space_group": "I4/mmm", "property": "relaxed structure and formation energy", "method": {"name": "r²SCAN", "program": "dft", "known_error": "On alloys and other crystals with few anions or none in our tests, it missed measured formation enthalpies by 0.05 eV per atom and volumes by 1.5% on average. Its competing phases and elements may have used one too. Put on one zero, their energies agreed within 0.13 meV per atom in nine of ten, but about one magnetic run in fifty ended in another state."}, "notes": ["A learned potential took the relaxation's first steps, and DFT finished it. No distortion of lower symmetry was looked for, except any that an order of spins or orbitals brings, so the crystal may be unstable against one.", "The values with spin–orbit coupling rest on a further run, with no atom moved. All the others leave it out.", "The hull is built from a list of measured and predicted phases of these elements, in the same method. Most of those were relaxed by a learned potential and then loosely by DFT, which in a few left the potential's cell as it was.", "In our tests the cohesive energies of 22 transition metals missed by 0.4 eV per atom on average, and a compound carries its elements' errors in proportion.", "The states at the Fermi level are averaged over about 0.1 eV.", "Our list of phases has no other structure of this formula, so none was compared."], "structure": {"cell": {"a": 7.03, "c": 5.431}, "sites": [["Sr", "2a", 0, 0, 0], ["Pd", "4d", 0, 0.5, 0.25], ["Au", "8h", 0.3024, 0.3024, 0]], "relaxed_in": "r²SCAN", "before_relaxation": {"source": "a calculated one from the Alexandria database", "space_group": "I4/mmm", "cell": {"a": 7.087, "c": 5.505}, "sites": [["Sr", "2a", 0, 0, 0], ["Pd", "4d", 0, 0.5, 0.25], ["Au", "8h", 0.3021, 0.3021, 0]]}}, "values": {"formation_energy_eV_per_atom": -0.457, "energy_above_hull_meV_per_atom": 20, "cohesive_energy_eV_per_atom": 3.84, "band_gap_eV": 0.0, "states_at_fermi_level_per_eV_per_atom": 0.33, "unenhanced_sommerfeld_coefficient_mJ_per_K2_per_mol_of_atoms": 0.78, "density_g_per_cm3": 13.47, "volume_Å3_per_atom": 19.17, "magnetic_order": "none", "formation_energy_with_spin_orbit_eV_per_atom": -0.453, "band_gap_with_spin_orbit_eV": 0.0, "states_at_fermi_level_with_spin_orbit_per_eV_per_atom": 0.33, "dimensions_of_bonding": 3, "is_polar": false, "nearest_neighbours_Å": {"Pd–Pd": 2.72, "Au–Au": 2.78, "Sr–Au": 3.01}, "neighbours": {"Sr": "12 Au (4 at 3.01 and 8 at 3.35 Å)", "Pd": "2 Pd at 2.72 Å and 8 Au at 2.88 Å", "Au": "4 Au (2 at 2.78 and 2 at 2.91 Å), 4 Pd at 2.88 Å and 3 Sr (1 at 3.01 and 2 at 3.35 Å)"}, "shortest_distances_of_other_pairs_Å": {"Sr–Pd": 3.77}, "lowest_mixture_of_other_formulas": [{"formula": "SrPd2Au3", "space_group": "P6/mmm", "share_of_atoms": 0.623, "formation_energy_eV_per_atom": -0.543, "structure_is_by_analogy": true}, {"formula": "SrPdAu4", "space_group": "P-6m2", "share_of_atoms": 0.234, "formation_energy_eV_per_atom": -0.532, "structure_is_by_analogy": true}, {"formula": "Pd3Au8", "space_group": "C2/m", "share_of_atoms": 0.143, "formation_energy_eV_per_atom": -0.099, "structure_is_from": "Alexandria"}], "energy_above_that_mixture_meV_per_atom": 20}, "notes_on_the_results": {"notes": ["The formation energy is relative to fcc Sr (ferromagnetic in r²SCAN, unlike the real metal; the moments lower it by about 8 meV per atom), fcc Pd (ferromagnetic in r²SCAN, unlike the real metal; the moments lower it by about 10 meV per atom) and fcc Au.", "The relaxed crystal is itself among the listed phases, one from Alexandria.", "No lower state came from starting with parallel spins."]}, "run_times": {"relaxation_and_ground_state": ["The learned potential PET-MAD, first guess at the structure, which DFT may not use (7 atoms): 11 s on 4 vCPUs (AMD EPYC).", "r²SCAN single point, 5 runs (7 atoms): from 8 s (256 k-points, light settings) to 16 s (9×9×9 k-mesh) on 4 vCPUs (AMD EPYC), summing to 64 s.", "r²SCAN relaxation (7 atoms, 7×7×7 k-mesh, 4 steps): 16 s on 4 vCPUs (AMD EPYC).", "r²SCAN relaxation (7 atoms, 9×9×9 k-mesh, 4 steps): 14 s on 16 vCPUs (AMD EPYC).", "r²SCAN single point with band energies (7 atoms, 7×7×7 k-mesh, bands at 150 k-points): 22 s on 4 vCPUs (AMD EPYC).", "r²SCAN single point with density of states (7 atoms, 6×6×6 k-mesh, 12×12×12 k-mesh for the density of states): 18 s on 4 vCPUs (AMD EPYC).", "r²SCAN+SOC single point with density of states (7 atoms, 6×6×6 k-mesh, 12×12×12 k-mesh for the density of states): 29 s on 16 vCPUs (AMD EPYC).", "Together these used 20 vCPU-minutes."]}}